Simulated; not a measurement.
{"formula": "La2MgSnC", "space_group": "P4/mmm", "property": "Bader charges", "method": {"name": "r²SCAN, with Bader's analysis of the density", "program": "our DFT code", "known_error": "In our tests on over 100 crystals, our DFT code's and VASP's mean charges of an element differed by 0.01 e in the median, and by about 0.3 e at most, in perchlorates, where our DFT code's match a calculation with all the electrons."}, "notes": ["A Bader charge is not an oxidation state: in a salt it's usually smaller, and in an alloy it also counts how the atoms share the space.", "Our own script averages the atoms' charges, and gives any maximum of the density on a bond between two like atoms of a non-metal or metalloid to those atoms.", "Electrons between the atoms, as in an electride, count as an atom's unless the density has a maximum there.", "The values leave out spin–orbit coupling."], "structure": {"cell": {"a": 5.3, "c": 4.475}, "sites": [["La", "2e", 0, 0.5, 0.5], ["Mg", "1a", 0, 0, 0], ["Sn", "1c", 0.5, 0.5, 0], ["C", "1b", 0, 0, 0.5]], "relaxed_in": "r²SCAN", "starting_structure": "a calculated one from the Alexandria database"}, "values": {"mean_charges_e": {"La": 1.46, "Mg": 1.48, "Sn": -2.01, "C": -2.39}, "mean_basin_volumes_Å3": {"La": 23.8, "Mg": 8.4, "Sn": 46.7, "C": 23.0}}, "ground_state": {"method": "r²SCAN", "program": "our DFT code", "energy_above_hull_meV_per_atom": 58, "magnetic_order": "none"}, "run_times": {"this_property": ["Our DFT code, r²SCAN single point with Bader charges (5 atoms, 686 k-points): 9 s on 4 vCPUs (AMD EPYC)."]}}